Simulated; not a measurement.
{"material": "amorphous Ge₀.₉Mg₀.₁O₁.₉ on GaN", "family": "amorphous insulators on GaN and silicon carbide", "design": {"channel": "GaN", "host": "Ge", "guest": "Mg", "share": 0.1, "nitrogen": 0}, "what": "one periodic stack of amorphous Ge₀.₉Mg₀.₁O₁.₉ and GaN(0001), with two interfaces", "formula": "Ga120Mg4Ge37H18N120O87", "method": "Quenched from the melt with the learned potential PET-MAD, and partly relaxed in r²SCAN with the channel's inner planes held. The barriers use this stack's line-up, HSE06 edges for the channel, and dielectric-dependent PBE0 edges for the vibrating glass. The channel is two mirrored halves, whose backs are capped with hydrogen and face each other across a gap.", "check_against_measurements": {"summary": "Barriers for holes were compared with 18 photoemission values from three groups, mostly of simple oxides on GaN. A change of insulator within one group's values was 0.63 eV off, against 1.03 eV for predicting no change, but among the metal oxides alone it was hardly better than predicting no change. Barriers for electrons failed the same check (1.6 eV off, no better than no change), and oxynitrides, the interface's own dipole and the other properties are unchecked.", "properties": {"barrier for holes": {"bar": "missed, with an error in a change of 0.63 eV, where 0.5 was allowed and predicting no change gives 1.03", "least_change_taken_as_resolved": "0.65 eV"}}, "failed": {"barrier for electrons": "an error in a change of 1.63 eV, against a bar of 0.50 and 1.60 for predicting no change"}}, "known_limit": "Against 12 measured cases on GaN and SiC, ten of this method's conduction edges were within about 0.8 eV, as often high as low. MgO's was about 3 eV too low, and that of an oxide of Al and Ti 1.5 eV too high. So a change in the barrier for electrons between insulators was no better than predicting none.", "caveats": ["By our own rule, a cell is partly crystallised if its cations' strongest Bragg peak is over half a perfect crystal's. Glassy ones have 0.15 to 0.4 of it, and some lie between.", "The hybrid's gaps of these glasses can miss those of real films by about 2 eV either way. Silica's is 9.9 eV against a measured 8.9 (Afanas'ev and Stesmans, 2000), and MgO's barriers on GaN are 2.3 eV for holes and 0.1 for electrons, against a measured 1.2 and 2.8 (Supardan and colleagues, 2019)."], "quench_ps": 14.4, "partly_crystallised": false, "strongest_bragg_peak_of_the_cations": 0.189, "barriers_ev": {"electrons": 0.523, "holes": 2.603}, "r2scan_gap_at_one_k_point_ev": 0.503, "largest_force_left_ev_angstrom": 0.081, "structure_from_learned_potential": {"lattice_angstrom": [[9.567, 5.524, 0.0], [-9.567, 5.524, 0.0], [0.0, 0.0, 49.262]], "sites_fractional": [["Ga", 0.0034, 0.5047, 0.568], ["Ga", 0.1687, 0.8358, 0.5691], ["Ga", 0.9961, 0.9992, 0.5699], ["Ga", 0.1698, 0.3343, 0.5704], ["Ga", 0.3344, 0.6687, 0.5689], ["Ga", 0.3391, 0.1692, 0.5672], ["Ga", 0.4994, 0.5031, 0.5675], ["Ga", 0.6658, 0.8376, 0.5683], ["Ga", 0.4982, 0.0009, 0.5697], ["Ga", 0.6633, 0.3348, 0.5685], ["Ga", 0.8317, 0.6692, 0.5674], ["Ga", 0.8343, 0.174, 0.5685], ["N", 0.168, 0.6709, 0.5563], ["N", 0.3318, 0.9981, 0.5554], ["N", 0.1665, 0.1641, 0.5575], ["N", 0.3326, 0.5011, 0.5561], ["N", 0.4997, 0.8362, 0.5552], ["N", 0.5019, 0.3376, 0.5549], ["N", 0.6674, 0.6709, 0.5555], ["N", 0.8343, 0.0061, 0.5565], ["N", 0.6633, 0.1691, 0.5565], ["N", 0.8317, 0.5018, 0.5561], ["N", 0.0002, 0.8341, 0.557], ["N", 0.0057, 0.3379, 0.5561], ["Ga", 0.1674, 0.6676, 0.5167], ["Ga", 0.3335, 0.9992, 0.5164], ["Ga", 0.1664, 0.1664, 0.5172], ["Ga", 0.3328, 0.5001, 0.5168], ["Ga", 0.4998, 0.8338, 0.5165], ["Ga", 0.5007, 0.3339, 0.5159], ["Ga", 0.6665, 0.6674, 0.5163], ["Ga", 0.8333, 0.0008, 0.5169], ["Ga", 0.6656, 0.1665, 0.5169], ["Ga", 0.8329, 0.4999, 0.5165], ["Ga", 0.0006, 0.8338, 0.5168], ["Ga", 0.0013, 0.3338, 0.5168], ["N", 0.0, 0.5, 0.5038], ["N", 0.1667, 0.8333, 0.5038], ["N", 0.0, 0.0, 0.5038], ["N", 0.1667, 0.3333, 0.5038], ["N", 0.3333, 0.6667, 0.5038], ["N", 0.3333, 0.1667, 0.5038], ["N", 0.5, 0.5, 0.5038], ["N", 0.6667, 0.8333, 0.5038], ["N", 0.5, 0.0, 0.5038], ["N", 0.6667, 0.3333, 0.5038], ["N", 0.8333, 0.6667, 0.5038], ["N", 0.8333, 0.1667, 0.5038], ["Ga", 0.0, 0.5, 0.4641], ["Ga", 0.1667, 0.8333, 0.4641], ["Ga", 0.0, 0.0, 0.4641], ["Ga", 0.1667, 0.3333, 0.4641], ["Ga", 0.3333, 0.6667, 0.4641], ["Ga", 0.3333, 0.1667, 0.4641], ["Ga", 0.5, 0.5, 0.4641], ["Ga", 0.6667, 0.8333, 0.4641], ["Ga", 0.5, 0.0, 0.4641], ["Ga", 0.6667, 0.3333, 0.4641], ["Ga", 0.8333, 0.6667, 0.4641], ["Ga", 0.8333, 0.1667, 0.4641], ["N", 0.1667, 0.6667, 0.4511], ["N", 0.3333, 1.0, 0.4511], ["N", 0.1667, 0.1667, 0.4511], ["N", 0.3333, 0.5, 0.4511], ["N", 0.5, 0.8333, 0.4511], ["N", 0.5, 0.3333, 0.4511], ["N", 0.6667, 0.6667, 0.4511], ["N", 0.8333, 1.0, 0.4511], ["N", 0.6667, 0.1667, 0.4511], ["N", 0.8333, 0.5, 0.4511], ["N", 0.0, 0.8333, 0.4511], ["N", 1.0, 0.3333, 0.4511], ["Ga", 0.1667, 0.6667, 0.4114], ["Ga", 0.3333, 1.0, 0.4114], ["Ga", 0.1667, 0.1667, 0.4114], ["Ga", 0.3333, 0.5, 0.4114], ["Ga", 0.5, 0.8333, 0.4114], ["Ga", 0.5, 0.3333, 0.4114], ["Ga", 0.6667, 0.6667, 0.4114], ["Ga", 0.8333, 1.0, 0.4114], ["Ga", 0.6667, 0.1667, 0.4114], ["Ga", 0.8333, 0.5, 0.4114], ["Ga", 0.0, 0.8333, 0.4114], ["Ga", 1.0, 0.3333, 0.4114], ["N", 0.0, 0.5, 0.3984], ["N", 0.1667, 0.8333, 0.3984], ["N", 0.0, 0.0, 0.3984], ["N", 0.1667, 0.3333, 0.3984], ["N", 0.3333, 0.6667, 0.3984], ["N", 0.3333, 0.1667, 0.3984], ["N", 0.5, 0.5, 0.3984], ["N", 0.6667, 0.8333, 0.3984], ["N", 0.5, 0.0, 0.3984], ["N", 0.6667, 0.3333, 0.3984], ["N", 0.8333, 0.6667, 0.3984], ["N", 0.8333, 0.1667, 0.3984], ["Ga", 0.0, 0.5, 0.3587], ["Ga", 0.1667, 0.8333, 0.3587], ["Ga", 0.0, 0.0, 0.3587], ["Ga", 0.1667, 0.3333, 0.3587], ["Ga", 0.3333, 0.6667, 0.3587], ["Ga", 0.3333, 0.1667, 0.3587], ["Ga", 0.5, 0.5, 0.3587], ["Ga", 0.6667, 0.8333, 0.3587], ["Ga", 0.5, 0.0, 0.3587], ["Ga", 0.6667, 0.3333, 0.3587], ["Ga", 0.8333, 0.6667, 0.3587], ["Ga", 0.8333, 0.1667, 0.3587], ["N", 0.1667, 0.6667, 0.3457], ["N", 0.3333, 1.0, 0.3457], ["N", 0.1667, 0.1667, 0.3457], ["N", 0.3333, 0.5, 0.3457], ["N", 0.5, 0.8333, 0.3457], ["N", 0.5, 0.3333, 0.3457], ["N", 0.6667, 0.6667, 0.3457], ["N", 0.8333, 1.0, 0.3457], ["N", 0.6667, 0.1667, 0.3457], ["N", 0.8333, 0.5, 0.3457], ["N", 0.0, 0.8333, 0.3457], ["N", 1.0, 0.3333, 0.3457], ["H", 0.3333, 1.0, 0.325], ["H", 0.1667, 0.1667, 0.325], ["H", 0.3333, 0.5, 0.325], ["H", 0.5, 0.8333, 0.325], ["H", 0.6667, 0.6667, 0.325], ["H", 0.6667, 0.1667, 0.325], ["H", 0.8333, 0.5, 0.325], ["H", 0.0, 0.8333, 0.325], ["H", 1.0, 0.3333, 0.325], ["Ga", 0.0052, 0.5006, 0.0002], ["Ga", 0.1715, 0.836, 0.9997], ["Ga", 0.0024, 0.0001, 0.9997], ["Ga", 0.1701, 0.3297, 0.002], ["Ga", 0.3324, 0.6617, 0.0017], ["Ga", 0.3377, 0.1698, 0.9988], ["Ga", 0.5133, 0.4968, 0.9976], ["Ga", 0.6664, 0.8285, 0.9989], ["Ga", 0.5011, 0.9949, 0.9973], ["Ga", 0.6659, 0.3241, 0.0013], ["Ga", 0.841, 0.6707, 0.998], ["Ga", 0.8382, 0.1705, 0.9971], ["N", 0.1697, 0.6682, 0.0135], ["N", 0.3399, 0.0035, 0.0119], ["N", 0.1681, 0.1635, 0.0136], ["N", 0.3427, 0.498, 0.0121], ["N", 0.4997, 0.829, 0.0131], ["N", 0.5033, 0.3318, 0.0138], ["N", 0.6722, 0.665, 0.0122], ["N", 0.8334, 0.9998, 0.0111], ["N", 0.6691, 0.1578, 0.0127], ["N", 0.8354, 0.499, 0.0116], ["N", 0.0034, 0.8348, 0.0135], ["N", 0.0029, 0.3326, 0.0136], ["Ga", 0.1669, 0.6672, 0.0528], ["Ga", 0.335, 0.001, 0.0516], ["Ga", 0.1669, 0.1655, 0.0527], ["Ga", 0.3357, 0.4999, 0.0523], ["Ga", 0.5005, 0.8337, 0.0523], ["Ga", 0.4999, 0.3332, 0.0526], ["Ga", 0.6674, 0.6662, 0.0518], ["Ga", 0.8333, 0.0005, 0.0514], ["Ga", 0.6669, 0.1644, 0.0521], ["Ga", 0.8336, 0.5006, 0.0518], ["Ga", 0.0002, 0.8334, 0.0524], ["Ga", 0.9995, 0.3326, 0.0526], ["N", 0.0, 0.5, 0.0657], ["N", 0.1667, 0.8333, 0.0657], ["N", 0.0, 0.0, 0.0657], ["N", 0.1667, 0.3333, 0.0657], ["N", 0.3333, 0.6667, 0.0657], ["N", 0.3333, 0.1667, 0.0657], ["N", 0.5, 0.5, 0.0657], ["N", 0.6667, 0.8333, 0.0657], ["N", 0.5, 0.0, 0.0657], ["N", 0.6667, 0.3333, 0.0657], ["N", 0.8333, 0.6667, 0.0657], ["N", 0.8333, 0.1667, 0.0657], ["Ga", 0.0, 0.5, 0.1054], ["Ga", 0.1667, 0.8333, 0.1054], ["Ga", 0.0, 0.0, 0.1054], ["Ga", 0.1667, 0.3333, 0.1054], ["Ga", 0.3333, 0.6667, 0.1054], ["Ga", 0.3333, 0.1667, 0.1054], ["Ga", 0.5, 0.5, 0.1054], ["Ga", 0.6667, 0.8333, 0.1054], ["Ga", 0.5, 0.0, 0.1054], ["Ga", 0.6667, 0.3333, 0.1054], ["Ga", 0.8333, 0.6667, 0.1054], ["Ga", 0.8333, 0.1667, 0.1054], ["N", 0.1667, 0.6667, 0.1184], ["N", 0.3333, 1.0, 0.1184], ["N", 0.1667, 0.1667, 0.1184], ["N", 0.3333, 0.5, 0.1184], ["N", 0.5, 0.8333, 0.1184], ["N", 0.5, 0.3333, 0.1184], ["N", 0.6667, 0.6667, 0.1184], ["N", 0.8333, 1.0, 0.1184], ["N", 0.6667, 0.1667, 0.1184], ["N", 0.8333, 0.5, 0.1184], ["N", 0.0, 0.8333, 0.1184], ["N", 1.0, 0.3333, 0.1184], ["Ga", 0.1667, 0.6667, 0.1582], ["Ga", 0.3333, 1.0, 0.1582], ["Ga", 0.1667, 0.1667, 0.1582], ["Ga", 0.3333, 0.5, 0.1582], ["Ga", 0.5, 0.8333, 0.1582], ["Ga", 0.5, 0.3333, 0.1582], ["Ga", 0.6667, 0.6667, 0.1582], ["Ga", 0.8333, 1.0, 0.1582], ["Ga", 0.6667, 0.1667, 0.1582], ["Ga", 0.8333, 0.5, 0.1582], ["Ga", 0.0, 0.8333, 0.1582], ["Ga", 1.0, 0.3333, 0.1582], ["N", 0.0, 0.5, 0.1712], ["N", 0.1667, 0.8333, 0.1712], ["N", 0.0, 0.0, 0.1712], ["N", 0.1667, 0.3333, 0.1712], ["N", 0.3333, 0.6667, 0.1712], ["N", 0.3333, 0.1667, 0.1712], ["N", 0.5, 0.5, 0.1712], ["N", 0.6667, 0.8333, 0.1712], ["N", 0.5, 0.0, 0.1712], ["N", 0.6667, 0.3333, 0.1712], ["N", 0.8333, 0.6667, 0.1712], ["N", 0.8333, 0.1667, 0.1712], ["Ga", 0.0, 0.5, 0.2109], ["Ga", 0.1667, 0.8333, 0.2109], ["Ga", 0.0, 0.0, 0.2109], ["Ga", 0.1667, 0.3333, 0.2109], ["Ga", 0.3333, 0.6667, 0.2109], ["Ga", 0.3333, 0.1667, 0.2109], ["Ga", 0.5, 0.5, 0.2109], ["Ga", 0.6667, 0.8333, 0.2109], ["Ga", 0.5, 0.0, 0.2109], ["Ga", 0.6667, 0.3333, 0.2109], ["Ga", 0.8333, 0.6667, 0.2109], ["Ga", 0.8333, 0.1667, 0.2109], ["N", 0.1667, 0.6667, 0.2239], ["N", 0.3333, 1.0, 0.2239], ["N", 0.1667, 0.1667, 0.2239], ["N", 0.3333, 0.5, 0.2239], ["N", 0.5, 0.8333, 0.2239], ["N", 0.5, 0.3333, 0.2239], ["N", 0.6667, 0.6667, 0.2239], ["N", 0.8333, 1.0, 0.2239], ["N", 0.6667, 0.1667, 0.2239], ["N", 0.8333, 0.5, 0.2239], ["N", 0.0, 0.8333, 0.2239], ["N", 1.0, 0.3333, 0.2239], ["H", 0.3333, 1.0, 0.2446], ["H", 0.1667, 0.1667, 0.2446], ["H", 0.3333, 0.5, 0.2446], ["H", 0.5, 0.8333, 0.2446], ["H", 0.6667, 0.6667, 0.2446], ["H", 0.6667, 0.1667, 0.2446], ["H", 0.8333, 0.5, 0.2446], ["H", 0.0, 0.8333, 0.2446], ["H", 1.0, 0.3333, 0.2446], ["Ge", 0.424, 0.5097, 0.7983], ["O", 0.8947, 0.5883, 0.7639], ["O", 0.6769, 0.4724, 0.7354], ["Ge", 0.8665, 0.3201, 0.9339], ["O", 0.3019, 0.5425, 0.7408], ["O", 0.8783, 0.3533, 0.6532], ["O", 0.7771, 0.7291, 0.7769], ["O", 0.9649, 0.9745, 0.607], ["O", 0.9609, 0.0608, 0.9007], ["Ge", 0.2065, 0.2731, 0.6379], ["O", 0.4784, 0.9442, 0.9608], ["O", 0.6567, 0.417, 0.796], ["Ge", 0.4728, 0.5576, 0.7347], ["Ge", 0.9551, 0.3127, 0.7195], ["Ge", 0.6812, 0.9062, 0.7356], ["Ge", 0.5545, 0.8029, 0.8235], ["O", 0.2045, 0.7922, 0.8604], ["O", 0.9936, 0.5241, 0.6049], ["O", 0.0561, 0.8785, 0.9151], ["Ge", 0.2048, 0.921, 0.7861], ["Ge", 0.8992, 0.2107, 0.6645], ["O", 0.2087, 0.2018, 0.9176], ["Ge", 0.8613, 0.3707, 0.6188], ["O", 0.3648, 0.856, 0.7313], ["O", 0.1979, 0.0488, 0.8701], ["O", 0.5438, 0.4703, 0.9603], ["O", 0.5079, 0.8072, 0.6528], ["O", 0.5861, 0.9621, 0.8094], ["O", 0.4198, 0.1718, 0.6006], ["O", 0.8626, 0.7029, 0.9611], ["O", 0.6482, 0.5385, 0.6546], ["O", 0.339, 0.4708, 0.9263], ["O", 0.1911, 0.3323, 0.6066], ["Ge", 0.4105, 0.5981, 0.9006], ["O", 0.6954, 0.0173, 0.8579], ["O", 0.0483, 0.2088, 0.6548], ["O", 0.9261, 0.5424, 0.818], ["O", 0.1834, 0.959, 0.819], ["O", 0.1773, 0.7467, 0.7841], ["Ge", 0.8876, 0.5604, 0.7285], ["O", 0.8559, 0.9572, 0.7436], ["O", 0.8093, 0.4478, 0.9296], ["O", 0.8053, 0.6759, 0.6075], ["O", 0.2593, 0.5656, 0.8821], ["O", 0.7808, 0.824, 0.6571], ["O", 0.258, 0.3716, 0.7881], ["O", 0.487, 0.9741, 0.6069], ["Ge", 0.7493, 0.4221, 0.8254], ["O", 0.9883, 0.7926, 0.6496], ["Ge", 0.1756, 0.4062, 0.7622], ["Ge", 0.3645, 0.3163, 0.9371], ["O", 0.7039, 0.3853, 0.6089], ["Ge", 0.108, 0.041, 0.9003], ["O", 0.0836, 0.9257, 0.7632], ["O", 0.4774, 0.7666, 0.9144], ["O", 0.049, 0.3791, 0.9218], ["O", 0.0334, 0.4989, 0.9636], ["O", 0.0054, 0.9998, 0.9615], ["Ge", 0.522, 0.3171, 0.7229], ["O", 0.3183, 0.6444, 0.9619], ["O", 0.186, 0.5718, 0.8275], ["O", 0.7556, 0.0636, 0.6498], ["Mg", 0.8036, 0.0748, 0.8897], ["Ge", 0.3205, 0.0507, 0.6247], ["O", 0.776, 0.2038, 0.9085], ["O", 0.3945, 0.3694, 0.7269], ["Ge", 0.9067, 0.8351, 0.7532], ["O", 0.3443, 0.4104, 0.6565], ["O", 0.3424, 0.6824, 0.6056], ["Ge", 0.4946, 0.8247, 0.6179], ["Mg", 0.0251, 0.1697, 0.9396], ["Ge", 0.7169, 0.5486, 0.7718], ["Ge", 0.0174, 0.8497, 0.9502], ["O", 0.4455, 0.6775, 0.7981], ["O", 0.5237, 0.5113, 0.7691], ["O", 0.6395, 0.0272, 0.7487], ["O", 0.1822, 0.8732, 0.6077], ["O", 0.1614, 0.8468, 0.9632], ["O", 0.1745, 0.3334, 0.9643], ["Mg", 0.2297, 0.6873, 0.7471], ["Ge", 0.0387, 0.5662, 0.6864], ["O", 0.3069, 0.9415, 0.6521], ["O", 0.0906, 0.4967, 0.7732], ["O", 0.8608, 0.167, 0.6988], ["O", 0.5096, 0.161, 0.729], ["O", 0.6247, 0.7912, 0.9627], ["O", 0.448, 0.0651, 0.8459], ["Ge", 0.4682, 0.0082, 0.7475], ["O", 0.5538, 0.5911, 0.6987], ["O", 0.8333, 0.2188, 0.6039], ["O", 0.8712, 0.5534, 0.6894], ["O", 0.8714, 0.1998, 0.9597], ["Ge", 0.8846, 0.8377, 0.6288], ["O", 0.538, 0.5826, 0.8824], ["Ge", 0.1455, 0.7963, 0.6425], ["O", 0.133, 0.6481, 0.6569], ["Ge", 0.6105, 0.0774, 0.8383], ["O", 0.4468, 0.773, 0.8514], ["O", 0.6396, 0.2734, 0.9656], ["O", 0.7083, 0.5069, 0.8509], ["Ge", 0.1676, 0.4754, 0.9488], ["O", 0.6712, 0.8873, 0.7002], ["O", 0.8813, 0.7344, 0.7227], ["Ge", 0.6405, 0.3933, 0.9426], ["Ge", 0.489, 0.4484, 0.6758], ["O", 0.5204, 0.3165, 0.6867], ["O", 0.0796, 0.6412, 0.7197], ["O", 0.5086, 0.3334, 0.9174], ["Ge", 0.2666, 0.9675, 0.8505], ["O", 0.6669, 0.7375, 0.8327], ["O", 0.8523, 0.3787, 0.7301], ["O", 0.7229, 0.2554, 0.8294], ["O", 0.6479, 0.8315, 0.6051], ["Ge", 0.2677, 0.677, 0.8564], ["Ge", 0.5954, 0.5749, 0.8502], ["Ge", 0.6579, 0.5138, 0.6203], ["O", 0.5681, 0.7335, 0.7442], ["Ge", 0.0822, 0.5861, 0.8027], ["O", 0.5104, 0.484, 0.6041], ["Ge", 0.6753, 0.9036, 0.6662], ["Ge", 0.4844, 0.7999, 0.9497], ["O", 0.0641, 0.4235, 0.6918], ["Mg", 0.7852, 0.6844, 0.6863], ["O", 0.2272, 0.1259, 0.6386], ["O", 0.3284, 0.1951, 0.9628], ["O", 0.454, 0.4571, 0.8292], ["O", 0.0536, 0.273, 0.7419], ["O", 0.3778, 0.0293, 0.7756]]}, "structure_after_r2scan": {"lattice_angstrom": [[9.567, 5.524, 0.0], [-9.567, 5.524, 0.0], [0.0, 0.0, 49.262]], "sites_fractional": [["Ga", 0.0025, 0.5035, 0.5689], ["Ga", 0.1678, 0.8348, 0.5692], ["Ga", 0.9951, 0.9978, 0.5703], ["Ga", 0.1674, 0.3315, 0.5711], ["Ga", 0.333, 0.6673, 0.5698], ["Ga", 0.3382, 0.1675, 0.568], ["Ga", 0.498, 0.5014, 0.5678], ["Ga", 0.6646, 0.8356, 0.5689], ["Ga", 0.4982, 0.9989, 0.5701], ["Ga", 0.6635, 0.3338, 0.5685], ["Ga", 0.8307, 0.6674, 0.5677], ["Ga", 0.8334, 0.1723, 0.5691], ["N", 0.1669, 0.6694, 0.5568], ["N", 0.3322, 0.9977, 0.5559], ["N", 0.166, 0.1629, 0.5578], ["N", 0.3305, 0.4991, 0.5569], ["N", 0.4984, 0.8338, 0.5556], ["N", 0.501, 0.3356, 0.5554], ["N", 0.6665, 0.6692, 0.5558], ["N", 0.8331, 0.0043, 0.557], ["N", 0.6628, 0.1678, 0.5567], ["N", 0.8317, 0.5008, 0.5564], ["N", 0.9991, 0.8327, 0.5571], ["N", 0.0043, 0.3368, 0.5566], ["Ga", 0.1672, 0.6673, 0.5169], ["Ga", 0.3337, 0.9993, 0.5166], ["Ga", 0.1664, 0.1664, 0.5174], ["Ga", 0.3323, 0.4999, 0.5171], ["Ga", 0.4996, 0.8335, 0.5167], ["Ga", 0.5005, 0.3336, 0.5161], ["Ga", 0.6664, 0.6673, 0.5164], ["Ga", 0.8332, 0.0007, 0.517], ["Ga", 0.6656, 0.1662, 0.5168], ["Ga", 0.8331, 0.4999, 0.5165], ["Ga", 0.0004, 0.8337, 0.5168], ["Ga", 0.0012, 0.3338, 0.517], ["N", 0.0, 0.5, 0.5038], ["N", 0.1667, 0.8333, 0.5038], ["N", 0.0, 0.0, 0.5038], ["N", 0.1667, 0.3333, 0.5038], ["N", 0.3333, 0.6667, 0.5038], ["N", 0.3333, 0.1667, 0.5038], ["N", 0.5, 0.5, 0.5038], ["N", 0.6667, 0.8333, 0.5038], ["N", 0.5, 0.0, 0.5038], ["N", 0.6667, 0.3333, 0.5038], ["N", 0.8333, 0.6667, 0.5038], ["N", 0.8333, 0.1667, 0.5038], ["Ga", 0.0, 0.5, 0.4641], ["Ga", 0.1667, 0.8333, 0.4641], ["Ga", 0.0, 0.0, 0.4641], ["Ga", 0.1667, 0.3333, 0.4641], ["Ga", 0.3333, 0.6667, 0.4641], ["Ga", 0.3333, 0.1667, 0.4641], ["Ga", 0.5, 0.5, 0.4641], ["Ga", 0.6667, 0.8333, 0.4641], ["Ga", 0.5, 0.0, 0.4641], ["Ga", 0.6667, 0.3333, 0.4641], ["Ga", 0.8333, 0.6667, 0.4641], ["Ga", 0.8333, 0.1667, 0.4641], ["N", 0.1667, 0.6667, 0.4511], ["N", 0.3333, 1.0, 0.4511], ["N", 0.1667, 0.1667, 0.4511], ["N", 0.3333, 0.5, 0.4511], ["N", 0.5, 0.8333, 0.4511], ["N", 0.5, 0.3333, 0.4511], ["N", 0.6667, 0.6667, 0.4511], ["N", 0.8333, 1.0, 0.4511], ["N", 0.6667, 0.1667, 0.4511], ["N", 0.8333, 0.5, 0.4511], ["N", 0.0, 0.8333, 0.4511], ["N", 1.0, 0.3333, 0.4511], ["Ga", 0.1667, 0.6667, 0.4114], ["Ga", 0.3333, 1.0, 0.4114], ["Ga", 0.1667, 0.1667, 0.4114], ["Ga", 0.3333, 0.5, 0.4114], ["Ga", 0.5, 0.8333, 0.4114], ["Ga", 0.5, 0.3333, 0.4114], ["Ga", 0.6667, 0.6667, 0.4114], ["Ga", 0.8333, 1.0, 0.4114], ["Ga", 0.6667, 0.1667, 0.4114], ["Ga", 0.8333, 0.5, 0.4114], ["Ga", 0.0, 0.8333, 0.4114], ["Ga", 1.0, 0.3333, 0.4114], ["N", 0.0, 0.5, 0.3984], ["N", 0.1667, 0.8333, 0.3984], ["N", 0.0, 0.0, 0.3984], ["N", 0.1667, 0.3333, 0.3984], ["N", 0.3333, 0.6667, 0.3984], ["N", 0.3333, 0.1667, 0.3984], ["N", 0.5, 0.5, 0.3984], ["N", 0.6667, 0.8333, 0.3984], ["N", 0.5, 0.0, 0.3984], ["N", 0.6667, 0.3333, 0.3984], ["N", 0.8333, 0.6667, 0.3984], ["N", 0.8333, 0.1667, 0.3984], ["Ga", 0.0, 0.5, 0.3587], ["Ga", 0.1667, 0.8333, 0.3587], ["Ga", 0.0, 0.0, 0.3587], ["Ga", 0.1667, 0.3333, 0.3587], ["Ga", 0.3333, 0.6667, 0.3587], ["Ga", 0.3333, 0.1667, 0.3587], ["Ga", 0.5, 0.5, 0.3587], ["Ga", 0.6667, 0.8333, 0.3587], ["Ga", 0.5, 0.0, 0.3587], ["Ga", 0.6667, 0.3333, 0.3587], ["Ga", 0.8333, 0.6667, 0.3587], ["Ga", 0.8333, 0.1667, 0.3587], ["N", 0.1667, 0.6667, 0.3457], ["N", 0.3333, 1.0, 0.3457], ["N", 0.1667, 0.1667, 0.3457], ["N", 0.3333, 0.5, 0.3457], ["N", 0.5, 0.8333, 0.3457], ["N", 0.5, 0.3333, 0.3457], ["N", 0.6667, 0.6667, 0.3457], ["N", 0.8333, 1.0, 0.3457], ["N", 0.6667, 0.1667, 0.3457], ["N", 0.8333, 0.5, 0.3457], ["N", 0.0, 0.8333, 0.3457], ["N", 1.0, 0.3333, 0.3457], ["H", 0.3333, 1.0, 0.325], ["H", 0.1667, 0.1667, 0.325], ["H", 0.3333, 0.5, 0.325], ["H", 0.5, 0.8333, 0.325], ["H", 0.6667, 0.6667, 0.325], ["H", 0.6667, 0.1667, 0.325], ["H", 0.8333, 0.5, 0.325], ["H", 0.0, 0.8333, 0.325], ["H", 1.0, 0.3333, 0.325], ["Ga", 0.0034, 0.5016, 0.0007], ["Ga", 0.1689, 0.8369, 0.0001], ["Ga", 0.0, 0.0009, 0.0004], ["Ga", 0.1675, 0.3304, 0.0025], ["Ga", 0.3302, 0.6627, 0.0022], ["Ga", 0.3352, 0.1704, 0.9993], ["Ga", 0.509, 0.4976, 0.9984], ["Ga", 0.6642, 0.8297, 0.9993], ["Ga", 0.4988, 0.9965, 0.9982], ["Ga", 0.6629, 0.3252, 0.0017], ["Ga", 0.8381, 0.671, 0.9987], ["Ga", 0.8353, 0.1714, 0.9982], ["N", 0.1679, 0.6696, 0.0138], ["N", 0.3373, 0.0041, 0.0122], ["N", 0.166, 0.1644, 0.0139], ["N", 0.3397, 0.4988, 0.0124], ["N", 0.4978, 0.83, 0.0134], ["N", 0.5006, 0.3328, 0.0142], ["N", 0.6695, 0.6658, 0.0124], ["N", 0.8311, 0.0007, 0.0115], ["N", 0.6666, 0.1594, 0.013], ["N", 0.8332, 0.4993, 0.0117], ["N", 0.0011, 0.8354, 0.0138], ["N", 0.0011, 0.3334, 0.0139], ["Ga", 0.1667, 0.6675, 0.053], ["Ga", 0.3345, 0.0011, 0.0519], ["Ga", 0.1666, 0.1657, 0.0529], ["Ga", 0.3353, 0.4999, 0.0525], ["Ga", 0.5002, 0.8338, 0.0525], ["Ga", 0.4995, 0.3333, 0.0529], ["Ga", 0.667, 0.6663, 0.052], ["Ga", 0.8328, 0.0005, 0.0517], ["Ga", 0.6666, 0.1646, 0.0523], ["Ga", 0.8333, 0.5006, 0.052], ["Ga", 0.9999, 0.8335, 0.0527], ["Ga", 0.9993, 0.3328, 0.0529], ["N", 0.0, 0.5, 0.0657], ["N", 0.1667, 0.8333, 0.0657], ["N", 0.0, 0.0, 0.0657], ["N", 0.1667, 0.3333, 0.0657], ["N", 0.3333, 0.6667, 0.0657], ["N", 0.3333, 0.1667, 0.0657], ["N", 0.5, 0.5, 0.0657], ["N", 0.6667, 0.8333, 0.0657], ["N", 0.5, 0.0, 0.0657], ["N", 0.6667, 0.3333, 0.0657], ["N", 0.8333, 0.6667, 0.0657], ["N", 0.8333, 0.1667, 0.0657], ["Ga", 0.0, 0.5, 0.1054], ["Ga", 0.1667, 0.8333, 0.1054], ["Ga", 0.0, 0.0, 0.1054], ["Ga", 0.1667, 0.3333, 0.1054], ["Ga", 0.3333, 0.6667, 0.1054], ["Ga", 0.3333, 0.1667, 0.1054], ["Ga", 0.5, 0.5, 0.1054], ["Ga", 0.6667, 0.8333, 0.1054], ["Ga", 0.5, 0.0, 0.1054], ["Ga", 0.6667, 0.3333, 0.1054], ["Ga", 0.8333, 0.6667, 0.1054], ["Ga", 0.8333, 0.1667, 0.1054], ["N", 0.1667, 0.6667, 0.1184], ["N", 0.3333, 1.0, 0.1184], ["N", 0.1667, 0.1667, 0.1184], ["N", 0.3333, 0.5, 0.1184], ["N", 0.5, 0.8333, 0.1184], ["N", 0.5, 0.3333, 0.1184], ["N", 0.6667, 0.6667, 0.1184], ["N", 0.8333, 1.0, 0.1184], ["N", 0.6667, 0.1667, 0.1184], ["N", 0.8333, 0.5, 0.1184], ["N", 0.0, 0.8333, 0.1184], ["N", 1.0, 0.3333, 0.1184], ["Ga", 0.1667, 0.6667, 0.1582], ["Ga", 0.3333, 1.0, 0.1582], ["Ga", 0.1667, 0.1667, 0.1582], ["Ga", 0.3333, 0.5, 0.1582], ["Ga", 0.5, 0.8333, 0.1582], ["Ga", 0.5, 0.3333, 0.1582], ["Ga", 0.6667, 0.6667, 0.1582], ["Ga", 0.8333, 1.0, 0.1582], ["Ga", 0.6667, 0.1667, 0.1582], ["Ga", 0.8333, 0.5, 0.1582], ["Ga", 0.0, 0.8333, 0.1582], ["Ga", 1.0, 0.3333, 0.1582], ["N", 0.0, 0.5, 0.1712], ["N", 0.1667, 0.8333, 0.1712], ["N", 0.0, 0.0, 0.1712], ["N", 0.1667, 0.3333, 0.1712], ["N", 0.3333, 0.6667, 0.1712], ["N", 0.3333, 0.1667, 0.1712], ["N", 0.5, 0.5, 0.1712], ["N", 0.6667, 0.8333, 0.1712], ["N", 0.5, 0.0, 0.1712], ["N", 0.6667, 0.3333, 0.1712], ["N", 0.8333, 0.6667, 0.1712], ["N", 0.8333, 0.1667, 0.1712], ["Ga", 0.0, 0.5, 0.2109], ["Ga", 0.1667, 0.8333, 0.2109], ["Ga", 0.0, 0.0, 0.2109], ["Ga", 0.1667, 0.3333, 0.2109], ["Ga", 0.3333, 0.6667, 0.2109], ["Ga", 0.3333, 0.1667, 0.2109], ["Ga", 0.5, 0.5, 0.2109], ["Ga", 0.6667, 0.8333, 0.2109], ["Ga", 0.5, 0.0, 0.2109], ["Ga", 0.6667, 0.3333, 0.2109], ["Ga", 0.8333, 0.6667, 0.2109], ["Ga", 0.8333, 0.1667, 0.2109], ["N", 0.1667, 0.6667, 0.2239], ["N", 0.3333, 1.0, 0.2239], ["N", 0.1667, 0.1667, 0.2239], ["N", 0.3333, 0.5, 0.2239], ["N", 0.5, 0.8333, 0.2239], ["N", 0.5, 0.3333, 0.2239], ["N", 0.6667, 0.6667, 0.2239], ["N", 0.8333, 1.0, 0.2239], ["N", 0.6667, 0.1667, 0.2239], ["N", 0.8333, 0.5, 0.2239], ["N", 0.0, 0.8333, 0.2239], ["N", 1.0, 0.3333, 0.2239], ["H", 0.3333, 1.0, 0.2446], ["H", 0.1667, 0.1667, 0.2446], ["H", 0.3333, 0.5, 0.2446], ["H", 0.5, 0.8333, 0.2446], ["H", 0.6667, 0.6667, 0.2446], ["H", 0.6667, 0.1667, 0.2446], ["H", 0.8333, 0.5, 0.2446], ["H", 0.0, 0.8333, 0.2446], ["H", 1.0, 0.3333, 0.2446], ["Ge", 0.4087, 0.5158, 0.8], ["O", 0.8738, 0.5795, 0.766], ["O", 0.6563, 0.4655, 0.7373], ["Ge", 0.8557, 0.319, 0.9346], ["O", 0.2828, 0.5338, 0.7425], ["O", 0.8652, 0.3501, 0.6541], ["O", 0.7621, 0.7239, 0.7798], ["O", 0.9648, 0.9694, 0.6075], ["O", 0.9439, 0.0576, 0.9023], ["Ge", 0.1908, 0.2644, 0.639], ["O", 0.4723, 0.9459, 0.9617], ["O", 0.6378, 0.4164, 0.7987], ["Ge", 0.4517, 0.5457, 0.7358], ["Ge", 0.9282, 0.3014, 0.7226], ["Ge", 0.6688, 0.8953, 0.7347], ["Ge", 0.5414, 0.8104, 0.8253], ["O", 0.1866, 0.7936, 0.8609], ["O", 0.9901, 0.5186, 0.6062], ["O", 0.0471, 0.8801, 0.9156], ["Ge", 0.1923, 0.9186, 0.7869], ["Ge", 0.8948, 0.216, 0.6677], ["O", 0.1943, 0.2002, 0.9187], ["Ge", 0.8544, 0.3642, 0.6192], ["O", 0.339, 0.8475, 0.7315], ["O", 0.1816, 0.0509, 0.8705], ["O", 0.532, 0.4685, 0.9608], ["O", 0.5092, 0.8103, 0.6538], ["O", 0.5663, 0.9672, 0.811], ["O", 0.4037, 0.1693, 0.6029], ["O", 0.8563, 0.7036, 0.9618], ["O", 0.6376, 0.5285, 0.6551], ["O", 0.324, 0.4724, 0.9266], ["O", 0.1676, 0.3182, 0.6079], ["Ge", 0.396, 0.6023, 0.9013], ["O", 0.6756, 0.014, 0.8589], ["O", 0.0442, 0.2112, 0.6593], ["O", 0.911, 0.5446, 0.8205], ["O", 0.1738, 0.9628, 0.8194], ["O", 0.1606, 0.7434, 0.7856], ["Ge", 0.8658, 0.5522, 0.7305], ["O", 0.8367, 0.9512, 0.7475], ["O", 0.7991, 0.4478, 0.9315], ["O", 0.8027, 0.6687, 0.6081], ["O", 0.2416, 0.5715, 0.8841], ["O", 0.778, 0.8168, 0.6561], ["O", 0.2412, 0.3747, 0.791], ["O", 0.4902, 0.9752, 0.6073], ["Ge", 0.7339, 0.426, 0.8279], ["O", 0.9887, 0.7871, 0.6499], ["Ge", 0.1562, 0.4006, 0.7644], ["Ge", 0.3505, 0.314, 0.9381], ["O", 0.6979, 0.3802, 0.6093], ["Ge", 0.0926, 0.0414, 0.9009], ["O", 0.0671, 0.9234, 0.7653], ["O", 0.4693, 0.7706, 0.915], ["O", 0.0364, 0.374, 0.9227], ["O", 0.0329, 0.5012, 0.9643], ["O", 0.9986, 1.0, 0.9623], ["Ge", 0.503, 0.3101, 0.7242], ["O", 0.3159, 0.6451, 0.9627], ["O", 0.1675, 0.5697, 0.829], ["O", 0.7561, 0.0655, 0.6521], ["Mg", 0.7889, 0.0747, 0.8904], ["Ge", 0.3015, 0.0443, 0.6259], ["O", 0.7593, 0.2002, 0.91], ["O", 0.3743, 0.3571, 0.7303], ["Ge", 0.8905, 0.83, 0.7559], ["O", 0.3327, 0.4038, 0.6564], ["O", 0.3391, 0.6833, 0.6068], ["Ge", 0.4945, 0.8254, 0.6185], ["Mg", 0.0119, 0.1685, 0.9406], ["Ge", 0.6968, 0.5431, 0.7736], ["Ge", 0.0102, 0.8502, 0.9506], ["O", 0.4329, 0.6842, 0.7996], ["O", 0.5072, 0.5125, 0.7709], ["O", 0.6205, 0.0143, 0.746], ["O", 0.1758, 0.8663, 0.6082], ["O", 0.1544, 0.8477, 0.9637], ["O", 0.1697, 0.3337, 0.9647], ["Mg", 0.21, 0.6793, 0.7485], ["Ge", 0.0149, 0.5577, 0.6881], ["O", 0.3004, 0.9358, 0.6525], ["O", 0.0741, 0.4945, 0.7748], ["O", 0.8396, 0.1573, 0.7012], ["O", 0.4987, 0.1583, 0.7309], ["O", 0.622, 0.7969, 0.9629], ["O", 0.4331, 0.0691, 0.8487], ["Ge", 0.4502, 0.999, 0.747], ["O", 0.5335, 0.5755, 0.6996], ["O", 0.8279, 0.2122, 0.6048], ["O", 0.8498, 0.5485, 0.6916], ["O", 0.8625, 0.2012, 0.9608], ["Ge", 0.8861, 0.8302, 0.6288], ["O", 0.5236, 0.5836, 0.8839], ["Ge", 0.1427, 0.7852, 0.6428], ["O", 0.1259, 0.6421, 0.6604], ["Ge", 0.594, 0.0811, 0.8401], ["O", 0.4295, 0.7719, 0.8529], ["O", 0.6257, 0.2705, 0.9664], ["O", 0.6961, 0.5149, 0.8529], ["Ge", 0.1628, 0.4751, 0.9485], ["O", 0.6944, 0.8655, 0.6997], ["O", 0.8622, 0.7286, 0.7256], ["Ge", 0.6265, 0.3892, 0.9431], ["Ge", 0.4781, 0.4405, 0.6751], ["O", 0.4998, 0.3062, 0.6881], ["O", 0.0572, 0.6273, 0.7218], ["O", 0.4938, 0.3307, 0.9181], ["Ge", 0.2511, 0.9695, 0.8514], ["O", 0.6544, 0.7463, 0.8348], ["O", 0.8274, 0.3688, 0.7332], ["O", 0.7094, 0.2611, 0.8334], ["O", 0.6453, 0.8271, 0.6058], ["Ge", 0.2499, 0.678, 0.8574], ["Ge", 0.5825, 0.5822, 0.8516], ["Ge", 0.6516, 0.5089, 0.6206], ["O", 0.5461, 0.7254, 0.743], ["Ge", 0.0636, 0.5837, 0.8042], ["O", 0.5049, 0.4831, 0.6046], ["Ge", 0.6794, 0.9012, 0.666], ["Ge", 0.4789, 0.8022, 0.9504], ["O", 0.0324, 0.4086, 0.6938], ["Mg", 0.7586, 0.6932, 0.6908], ["O", 0.2096, 0.1157, 0.6417], ["O", 0.3197, 0.1924, 0.9634], ["O", 0.4402, 0.4645, 0.8309], ["O", 0.0299, 0.2657, 0.745], ["O", 0.3657, 0.0209, 0.7761]]}, "definitions": "The barrier for holes is the channel's valence edge less the insulator's, and that for electrons is the insulator's conduction edge less the channel's. By our own rule, the glass's valence edge passes over one filled level for every 20 anions, which in oxides usually puts it 0.2 to 0.7 eV under the highest, and with nitrogen can put it further. Its conduction edge passes over up to as many empty levels that are spread over fewer than ten atoms.", "run_times": ["r²SCAN and HSE06 on the channel's crystal (4 atoms): 11 s on 16 vCPUs (Intel Xeon).", "melt, quench and vibrations of the glass with PET-MAD, 6 runs (116 atoms): 2,576 to 3,053 s each on 4 vCPUs (AMD EPYC).", "r²SCAN relaxation of the glass in the DFT code, 6 runs (116 atoms): 198 to 528 s each on 16 vCPUs (AMD EPYC, Intel Xeon).", "levels of the glass in the DFT code, once with HSE06 and twice with dielectric-dependent PBE0, 6 runs (116 atoms): 455 to 645 s each on 16 vCPUs (AMD EPYC).", "melt and quench of the insulator on the channel with PET-MAD, 10 runs (296 atoms): 809 to 2,228 s each on 16 vCPUs (AMD EPYC, Intel Xeon).", "r²SCAN relaxation of the stack in the DFT code, 10 runs (386 atoms): 384 to 1,216 s each on 16 vCPUs (Intel Xeon)."]}